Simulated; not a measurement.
{"material": "amorphous SiO₂/largely crystalline HfO₂ with an oxide layer of 75% Ta and 25% Ga", "family": "dipole layers between amorphous silica and largely crystalline hafnia", "design": {"dopant": "Ga", "codopant": "Ta", "share": 75}, "added_cations_1e14_per_cm2": {"Ga": 1.81, "Ta": 5.44}, "method": "Learned potentials made this structure. NEP89 quenched the two films, and PET-MAD relaxed them, and then, with every mass set to 25 u, melted the middle of the stack at 5000 K, held it at 3200 K for 4.5 ps, cooled it to 1400 K in 9 ps and then to 100 K, and relaxed it. r²SCAN at 500 eV (PAW, Γ point, dipole correction) then relaxed it for up to 12 steps, towards 0.12 eV/Å. Atoms tagged 0 stayed where the potentials put them, and those tagged 2 moved as one body. The undoped stacks' and crystalline oxides' values were calculated beforehand in the DFT code, with the same PAW files. A threshold shift is the vacuum step of a blank, which is the same stack with a layer of HfO₂, less this stack's.", "check_against_measurements": "This method missed its check: for six elements, differences between mean shifts were 0.32 V off, where 0.25 was allowed and predicting no change gives 0.44. That supports a large change's direction, and not its size. The other quantities are unchecked. No measured shift was compared for Ga.", "limits": "There is no silicon channel, gate metal or fixed charge, and the layer was put at the interface by hand. The potentials have no explicit long-range electrostatics. PET-MAD's energies favour large dipoles more than r²SCAN's do, so it probably exaggerates differences between layers. The slab's free faces can set its gap. The melt's height is fixed by an assumed volume for each oxide, which the added thickness mostly repeats.", "note": "This is one small glass. Its step scatters from glass to glass by 0.6 to 1.2 V, depending on the layer, so only the mean of many is a prediction. A state's shares are as the DFT code divides it among the atoms, and another division would give other shares.", "zero_of_the_shifts": "The blank only adds HfO₂ to HfO₂, which should shift nothing, yet its vacuum step lies 0.26 ± 0.05 V from that of the stack with no layer, for an unknown cause. So the zero of these shifts is unsure by about that much, and those from the blank were mostly more negative than the measured ones. This layer's mean shift is negative from the blank and positive from the stack with no layer, so the calculation doesn't show which way it moves a threshold.", "threshold_shift_of_all_cells_V": {"mean": -0.124, "standard_error": 0.075, "cells": 127, "mean_from_the_stack_with_no_layer": 0.145}, "r2SCAN": {"vacuum_step_hafnia_less_silica_eV": -0.488, "slab_gap_eV": 3.971, "highest_filled_state_shares": {"Si": 0.0, "O": 0.96, "Hf": 0.04, "Ga": 0.0, "Ta": 0.0}, "lowest_empty_state_shares": {"Si": 0.02, "O": 0.43, "Hf": 0.05, "Ga": 0.16, "Ta": 0.34}, "threshold_shift_V": -1.052, "largest_force_left_eV_per_angstrom": 0.118, "dopants": {"Ga": {"effective_coordination_number": 3.89, "oxygen_bond_angstrom": 1.843, "share_of_its_oxygens_on_Si": 0.25, "share_of_its_oxygens_on_Hf": 0.5}, "Ta": {"effective_coordination_number": 4.7, "oxygen_bond_angstrom": 1.92, "share_of_its_oxygens_on_Si": 0.15, "share_of_its_oxygens_on_Hf": 0.62}}, "Si_O_Si_bridges": 44, "oxygens_on_one_Si": 8, "O_O_bonds": 0}, "structure_from_the_learned_potentials": {"cell_angstrom": [10.5, 10.5, 30.0], "elements": "Si O Si O O O O Si Si Si O Si Si O O O O O Si O O O Si Si O O Si O O Si Si O Si O O O O O Si O O Si O O O O O Si Si O O O O Si Si O O O O O O Si Si O O O O Si O Si O O O Hf Hf O Hf Hf O Hf Hf O O O O O O O O O Hf Hf Hf O O O O O O O Hf Hf Hf Hf O O O O Hf O O O Hf O O Hf O O O O O Hf O O O O O Hf O O O O Hf O Hf Hf Hf Hf O O O O O Hf O O Ga O O O Ta Ta Ga O Ta O O Ta O Ta Ta O O O O O O O O O", "tags": "11111001000011011001110101010110000100111000010100101100000111001011101122211121121121111122211112121112121211111212221211212212111211111211122111111111111111111111111111", "positions_angstrom": [[6.327, 6.874, 9.814], [6.083, 5.524, 14.363], [1.715, 4.4, 10.735], [3.429, 1.169, 12.418], [7.251, 0.304, 10.097], [4.228, 0.771, 6.22], [3.615, 0.023, 8.574], [0.133, 6.708, 10.424], [8.544, 1.323, 6.336], [1.654, 8.799, 6.84], [7.317, 7.693, 6.317], [6.32, 3.353, 6.372], [8.996, 8.48, 12.267], [6.87, 2.978, 10.522], [10.498, 6.438, 8.761], [6.511, 6.184, 11.282], [9.299, 7.415, 11.056], [3.289, 8.769, 6.671], [4.272, 9.977, 7.189], [6.646, 8.429, 9.864], [0.668, 1.424, 12.338], [7.466, 9.02, 12.193], [1.027, 1.058, 6.051], [5.663, 2.998, 9.428], [3.034, 5.487, 8.237], [4.386, 2.184, 10.103], [7.544, 6.204, 6.959], [1.347, 7.564, 11.194], [8.376, 9.32, 8.2], [4.895, 0.503, 12.726], [7.27, 2.496, 12.042], [3.107, 3.1, 7.346], [0.102, 6.146, 7.181], [7.594, 2.522, 5.787], [7.888, 10.376, 5.92], [8.629, 1.645, 12.002], [9.104, 5.886, 6.652], [1.35, 9.315, 8.382], [3.048, 1.897, 11.001], [9.853, 0.411, 10.026], [0.372, 5.217, 11.096], [2.081, 4.222, 7.881], [1.308, 1.248, 7.656], [0.946, 4.78, 6.874], [2.177, 1.953, 5.273], [2.319, 3.21, 11.603], [8.712, 1.345, 7.98], [6.59, 9.577, 10.935], [7.343, 9.203, 6.92], [6.665, 4.953, 6.379], [6.064, 1.574, 12.604], [1.139, 9.95, 5.793], [2.058, 9.302, 13.602], [3.969, 5.615, 9.5], [8.544, 0.18, 9.104], [5.803, 9.532, 7.312], [6.145, 2.661, 7.85], [0.892, 7.412, 6.531], [7.179, 6.339, 8.538], [7.404, 3.623, 13.185], [1.449, 3.736, 9.278], [9.918, 0.755, 11.635], [2.012, 0.276, 8.768], [4.918, 3.121, 5.535], [2.984, 5.443, 10.776], [10.025, 1.533, 5.691], [2.006, 0.954, 10.209], [9.142, 8.502, 15.269], [5.137, 4.518, 9.406], [3.613, 2.255, 6.046], [4.728, 7.002, 9.493], [9.254, 7.924, 13.752], [2.052, 9.541, 22.878], [9.058, 7.869, 24.009], [0.319, 5.433, 22.4], [7.312, 3.58, 21.187], [9.042, 2.522, 21.738], [1.544, 1.011, 14.077], [9.067, 4.443, 22.906], [8.946, 7.82, 20.258], [7.347, 5.01, 18.916], [7.309, 6.624, 24.136], [6.162, 9.18, 18.699], [7.374, 1.224, 17.601], [5.556, 1.477, 23.583], [0.369, 1.036, 21.604], [7.266, 6.202, 20.531], [3.794, 8.78, 20.466], [8.333, 6.856, 18.449], [7.276, 8.825, 20.832], [3.799, 0.142, 23.416], [7.3, 0.141, 23.427], [5.555, 7.878, 24.002], [5.558, 6.605, 18.388], [3.851, 3.551, 21.361], [0.276, 8.87, 20.702], [3.702, 2.937, 17.647], [3.81, 9.064, 24.719], [10.141, 5.119, 15.284], [9.059, 1.473, 23.599], [1.97, 1.93, 17.548], [6.668, 7.889, 17.317], [5.453, 7.741, 20.268], [3.819, 5.436, 22.399], [4.041, 6.068, 20.423], [2.058, 1.477, 23.581], [2.84, 5.332, 16.566], [2.047, 6.97, 22.202], [7.343, 0.162, 19.686], [3.788, 1.129, 21.65], [8.967, 9.524, 19.015], [8.477, 2.686, 15.544], [2.155, 2.458, 21.677], [5.569, 4.45, 22.896], [0.237, 6.234, 20.403], [0.298, 0.139, 23.426], [5.549, 6.969, 22.196], [3.808, 6.622, 24.139], [4.624, 0.519, 17.356], [0.304, 9.059, 24.727], [2.849, 8.24, 16.152], [4.073, 9.805, 15.89], [7.298, 9.062, 24.727], [0.931, 3.594, 17.128], [2.068, 4.447, 22.897], [0.309, 6.618, 24.145], [7.223, 1.008, 21.619], [7.324, 5.434, 22.398], [1.764, 1.47, 19.482], [1.398, 9.222, 18.499], [10.394, 1.053, 17.623], [5.557, 9.542, 22.867], [0.42, 4.708, 19.066], [5.814, 2.918, 15.899], [3.761, 5.08, 18.456], [0.117, 0.203, 19.655], [5.513, 2.485, 21.771], [2.054, 7.873, 24.007], [1.835, 3.038, 14.589], [0.267, 3.601, 21.128], [10.328, 0.856, 14.942], [9.061, 6.966, 22.201], [9.052, 9.537, 22.881], [2.07, 7.891, 20.366], [8.206, 7.374, 15.95], [5.645, 4.012, 18.577], [9.184, 5.942, 16.64], [2.385, 0.668, 15.974], [1.811, 6.196, 14.02], [5.523, 8.479, 15.923], [1.456, 4.652, 15.439], [2.294, 7.605, 12.906], [5.646, 6.322, 12.852], [4.134, 7.325, 12.761], [5.509, 2.094, 17.808], [4.738, 10.472, 14.194], [9.049, 4.082, 18.882], [1.452, 7.86, 17.25], [7.573, 4.971, 16.701], [9.018, 1.086, 16.329], [7.05, 3.969, 15.086], [2.281, 4.214, 19.409], [0.26, 6.232, 17.599], [9.003, 1.421, 19.967], [9.943, 9.756, 12.233], [8.35, 9.867, 15.677], [5.753, 1.623, 19.648], [2.451, 6.875, 18.64], [5.139, 9.922, 11.536], [0.077, 8.419, 15.998]]}, "structure_after_r2SCAN": {"cell_angstrom": [10.5, 10.5, 30.0], "elements": "Si O Si O O O O Si Si Si O Si Si O O O O O Si O O O Si Si O O Si O O Si Si O Si O O O O O Si O O Si O O O O O Si Si O O O O Si Si O O O O O O Si Si O O O O Si O Si O O O Hf Hf O Hf Hf O Hf Hf O O O O O O O O O Hf Hf Hf O O O O O O O Hf Hf Hf Hf O O O O Hf O O O Hf O O Hf O O O O O Hf O O O O O Hf O O O O Hf O Hf Hf Hf Hf O O O O O Hf O O Ga O O O Ta Ta Ga O Ta O O Ta O Ta Ta O O O O O O O O O", "tags": "11111001000011011001110101010110000100111000010100101100000111001011101122211121121121111122211112121112121211111212221211212212111211111211122111111111111111111111111111", "positions_angstrom": [[6.338, 6.839, 9.835], [5.906, 5.113, 14.272], [1.702, 4.354, 10.733], [3.442, 1.086, 12.391], [7.223, 0.291, 10.047], [4.228, 0.771, 6.22], [3.615, 0.023, 8.574], [0.131, 6.655, 10.408], [8.544, 1.323, 6.336], [1.654, 8.799, 6.84], [7.317, 7.693, 6.317], [6.32, 3.353, 6.372], [9.047, 8.4, 12.193], [6.924, 2.935, 10.452], [10.498, 6.438, 8.761], [6.536, 6.125, 11.286], [9.282, 7.388, 10.935], [3.289, 8.769, 6.671], [4.272, 9.977, 7.189], [6.668, 8.388, 9.874], [0.671, 1.38, 12.271], [7.559, 9.043, 12.158], [1.027, 1.058, 6.051], [5.668, 2.977, 9.421], [3.034, 5.487, 8.237], [4.413, 2.147, 10.106], [7.544, 6.204, 6.959], [1.338, 7.488, 11.196], [8.376, 9.32, 8.2], [4.94, 0.486, 12.706], [7.321, 2.425, 11.956], [3.107, 3.1, 7.346], [0.102, 6.146, 7.181], [7.594, 2.522, 5.787], [7.888, 10.376, 5.92], [8.585, 1.438, 11.977], [9.104, 5.886, 6.652], [1.35, 9.315, 8.382], [3.069, 1.864, 10.998], [9.861, 0.32, 10.016], [0.343, 5.154, 11.068], [2.081, 4.222, 7.881], [1.308, 1.248, 7.656], [0.946, 4.78, 6.874], [2.177, 1.953, 5.273], [2.354, 3.181, 11.591], [8.712, 1.345, 7.98], [6.635, 9.552, 10.924], [7.343, 9.203, 6.92], [6.665, 4.953, 6.379], [6.03, 1.652, 12.578], [1.139, 9.95, 5.793], [2.267, 9.122, 13.642], [3.961, 5.599, 9.512], [8.544, 0.18, 9.104], [5.803, 9.532, 7.312], [6.145, 2.661, 7.85], [0.892, 7.412, 6.531], [7.179, 6.339, 8.538], [7.586, 3.576, 13.036], [1.456, 3.706, 9.266], [9.939, 0.645, 11.626], [2.012, 0.276, 8.768], [4.918, 3.121, 5.535], [2.955, 5.418, 10.768], [10.025, 1.533, 5.691], [2.013, 0.946, 10.202], [9.171, 8.113, 15.127], [5.122, 4.491, 9.43], [3.613, 2.255, 6.046], [4.736, 6.975, 9.526], [9.328, 7.656, 13.58], [1.966, 8.837, 22.59], [8.972, 7.166, 23.72], [0.233, 4.729, 22.112], [7.241, 2.932, 20.87], [8.952, 1.838, 21.473], [1.586, 0.772, 13.954], [8.982, 3.74, 22.617], [8.856, 7.213, 19.998], [7.286, 4.395, 18.655], [7.223, 5.921, 23.848], [6.111, 8.5, 18.383], [7.324, 0.698, 17.338], [5.471, 0.774, 23.294], [0.247, 0.41, 21.344], [7.186, 5.574, 20.252], [3.738, 8.082, 20.28], [8.253, 6.281, 18.177], [7.179, 8.198, 20.55], [3.714, -0.562, 23.127], [7.215, -0.562, 23.138], [5.47, 7.174, 23.713], [5.402, 5.968, 18.07], [3.751, 2.856, 21.048], [0.152, 8.283, 20.506], [3.71, 2.425, 17.281], [3.725, 8.36, 24.43], [9.99, 4.746, 15.036], [8.973, 0.77, 23.31], [1.934, 1.542, 17.454], [6.47, 7.248, 16.946], [5.38, 7.064, 19.986], [3.733, 4.733, 22.11], [4.046, 5.301, 20.136], [1.972, 0.774, 23.292], [2.699, 4.971, 16.38], [1.962, 6.267, 21.913], [7.257, -0.475, 19.393], [3.713, 0.435, 21.368], [8.908, 8.914, 18.753], [8.425, 2.323, 15.4], [2.08, 1.743, 21.386], [5.483, 3.746, 22.607], [0.155, 5.621, 20.137], [0.212, -0.564, 23.137], [5.464, 6.266, 21.908], [3.723, 5.919, 23.851], [4.583, -0.072, 17.119], [0.218, 8.356, 24.438], [2.842, 7.759, 15.958], [3.959, 9.389, 15.569], [7.212, 8.359, 24.439], [0.784, 3.085, 16.817], [1.982, 3.744, 22.609], [0.223, 5.915, 23.857], [7.151, 0.354, 21.341], [7.238, 4.73, 22.11], [1.739, 0.839, 19.331], [1.356, 8.583, 18.33], [10.388, 0.548, 17.444], [5.472, 8.839, 22.578], [0.312, 4.108, 18.818], [5.799, 2.431, 15.667], [3.724, 4.471, 18.208], [0.035, -0.406, 19.393], [5.423, 1.797, 21.475], [1.969, 7.169, 23.719], [1.866, 2.78, 14.357], [0.164, 2.973, 20.786], [10.35, 0.593, 14.771], [8.976, 6.263, 21.912], [8.966, 8.833, 22.593], [1.941, 7.329, 20.168], [8.144, 6.998, 15.698], [5.61, 3.384, 18.356], [9.099, 5.565, 16.452], [2.353, 0.358, 15.838], [1.732, 5.96, 13.896], [5.437, 8.056, 15.572], [1.302, 4.267, 15.285], [2.309, 7.387, 12.89], [5.626, 6.08, 12.837], [4.132, 7.102, 12.724], [5.482, 1.508, 17.525], [4.864, 10.404, 14.154], [8.974, 3.472, 18.503], [1.495, 7.237, 17.057], [7.432, 4.618, 16.479], [9.033, 0.705, 16.133], [6.998, 3.57, 14.912], [2.164, 3.449, 18.964], [0.22, 5.663, 17.362], [8.908, 0.793, 19.683], [10.053, 9.642, 12.229], [8.428, 9.512, 15.442], [5.673, 0.979, 19.376], [2.39, 6.256, 18.516], [5.195, 9.909, 11.522], [0.071, 7.908, 15.886]]}, "run_times": ["melt and quench of 2 cells with the learned potential PET-MAD, 64 runs (170 atoms): 2,412 to 5,219 s each on 4 vCPUs (AMD EPYC, Intel Xeon).", "r²SCAN relaxation, 128 runs (170 atoms): 120 to 754 s each on 16 vCPUs (AMD EPYC, Intel Xeon).", "HSE06 single point, 4 runs (170 atoms): 473 to 785 s each on 16 vCPUs (AMD EPYC, Intel Xeon)."]}